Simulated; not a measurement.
{"formula": "Mg2TeSe", "space_group": "I-42d", "property": "surface energy and band edges", "of": {"face": "(1 1 0)", "termination": "Mg, with TeSe at 0.12 Å beneath it as cut"}, "method": {"name": "r²SCAN+rVV10 on a slab, with HSE06 for the band edges that are marked so", "program": "dft", "known_error": "In our tests on ten faces, ionisation energies were on average 0.4 eV off in HSE06 and 0.8 in r²SCAN, and up to 1.1 and 1.7 too low (MgO), and seven faces' affinities 0.3 and 0.4 eV off on average, and up to 0.9 and 1.2; the surface energy is untested."}, "notes": ["The cut breaks 3.7 Mg–Se (2.58 Å) and 3.7 Mg–Te (2.78 Å) bonds per nm², for the two new faces together.", "The slab is bare and stoichiometric. A learned potential (PET-OMat) chose its cut and starting positions, from which r²SCAN+rVV10 relaxed it, with its middle held. A reconstruction may have been missed.", "The remaining notes are on the crystal's structure and ground state.", "The gap in r²SCAN+rVV10 is typically 20 to 30% too narrow, by our tests.", "With spin–orbit coupling a gap in r²SCAN+rVV10 is usually too narrow, so it needn't be nearer the real one than the gap without."], "structure": {"cell": {"a": 6.189, "c": 12.314}, "sites": [["Mg", "8d", 0.2773, 0.25, 0.125], ["Te", "4a", 0, 0, 0], ["Se", "4b", 0, 0, 0.5]], "relaxed_in": "r²SCAN+rVV10", "starting_structure": "a calculated one from the Alexandria database", "slab": {"atoms": 40, "thickness_A": 21.9, "surface_cell": {"a": 7.55, "b": 7.55, "gamma": 109.2}}}, "values": {"surface_energy_J_per_m2": 0.54, "ionisation_energy_eV": 6.22, "electron_affinity_eV": 3.22, "ionisation_energy_hse06_eV": 6.46, "electron_affinity_hse06_eV": 3.2, "gap_at_face_eV": 3.0, "tensile_surface_stress_averaged_over_directions_N_per_m": 0.2, "outer_atoms_move_out_from_slab_middle_A": {"Mg": -0.5}}, "ground_state": {"method": "r²SCAN+rVV10", "program": "dft", "energy_above_hull_meV_per_atom": 22, "magnetic_order": "none"}, "notes_on_the_results": {"notes": ["The values leave out spin–orbit coupling, which takes the crystal's gap from 3.00 to 2.83 eV, and can move both band edges.", "The remaining notes are on the crystal's structure and ground state.", "An estimate puts this formula's other structure higher. It rests on a stored DFT result in the DFT code's r²SCAN, shifted by a fit to the scale of the DFT code's r²SCAN+rVV10. Only the shift depends on a structure that a learned potential relaxed."]}, "run_times": {"this_property": ["The learned potential PET-OMat, first guess at the structure, which DFT may not use (8 atoms): 8 s on 4 vCPUs (AMD EPYC).", "The learned potential PET-OMat, screening and relaxations of candidate slabs, 3 runs (at most 128 atoms): from 41 s (1 face) to 4.9 min (13 faces) on 16 vCPUs (Intel Xeon), summing to 6.8 min.", "r²SCAN+rVV10 relaxation in a fixed cell, 6 runs (cell with vacuum): from 27 s (24 atoms, 9 k-points, 5 steps) to 2.3 min (64 atoms, 6 k-points, 5 steps) on 16 vCPUs (Intel Xeon), summing to 6.1 min.", "r²SCAN+rVV10 single point, 6 runs: from 13 s (8 atoms, 4×4×4 k-mesh) to 55 s (24 atoms, 9 k-points, cell with vacuum) on 4 vCPUs, summing to 2.7 min.", "r²SCAN+rVV10 single point, 7 runs (cell with vacuum): from 20 s (48 atoms, 4 k-points) to 77 s (64 atoms, 6 k-points) on 16 vCPUs (Intel Xeon), summing to 5.1 min.", "r²SCAN+rVV10 single point with band energies, 3 runs (cell with vacuum): from 65 s (40 atoms, 9 k-points, bands at 20 k-points) to 3.2 min (64 atoms, 6 k-points, bands at 17 k-points) on 16 vCPUs (Intel Xeon), summing to 5.9 min.", "r²SCAN+rVV10 single point with band energies, 2 runs (8 atoms, bands at 1 k-point): 9 s (32 k-points) and 12 s (75 k-points) on 4 vCPUs (Intel Xeon).", "HSE06 single point with band energies (8 atoms, 75 k-points, bands at 2 k-points): 34 s on 16 vCPUs (Intel Xeon).", "HSE06 single point, 3 runs (4 k-points, cell with vacuum): from 41 s (24 atoms) to 3.6 min (48 atoms) on 16 vCPUs (Intel Xeon), summing to 5.0 min.", "Together these used 8.1 vCPU-hours.", "These runs were for 3 cuts of its faces together."]}}